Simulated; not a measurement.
{"formula": "Rb2IClF6", "space_group": "P1", "property": "electric field gradients and quadrupole couplings", "method": {"name": "r²SCAN", "program": "dft", "known_error": "In our tests on 74 crystals, 83 quadrupole couplings of various elements lay typically 10% from the measured ones, and within 25% four times in five, though small ones can be far off."}, "notes": ["The gradients are for atoms at rest. Vzz is the tensor's principal value of largest size. A coupling is the size of eQVzz/h, for the isotope's tabulated quadrupole moment Q (Stone, IAEA, INDC(NDS)-0833, 2021). A site's number counts its element's sites in the structure's order.", "Spin–orbit coupling is left out, which can move the gradients at and beside I. In our tests it moved some heavy elements' by next to nothing, and Bi's in Bi₂Se₃ by over half.", "The remaining notes are on the crystal's structure and ground state.", "The gap of a halide in r²SCAN is typically 25 to 35% too narrow, by our tests.", "With spin–orbit coupling a gap in r²SCAN is usually too narrow, so it needn't be nearer the real one than the gap without."], "caution": "The crystal's structure or ground state is in some doubt; see the notes after the results.", "values": {"sites": {"Rb1": {"Vzz_1e21_V_per_m2": 3.59, "asymmetry": 0.66, "isotope": "87Rb", "quadrupole_coupling_size_MHz": 11.6, "highest_NQR_line_MHz": 6.2}, "Rb2": {"Vzz_1e21_V_per_m2": -4.31, "asymmetry": 0.56, "isotope": "87Rb", "quadrupole_coupling_size_MHz": 13.9, "highest_NQR_line_MHz": 7.31}, "I": {"Vzz_1e21_V_per_m2": -26.9, "asymmetry": 0.19, "isotope": "127I", "quadrupole_coupling_size_MHz": 447, "highest_NQR_line_MHz": 133}, "Cl": {"Vzz_1e21_V_per_m2": 4.54, "asymmetry": 0.19, "Vzz_axis": "towards a neighbouring I", "isotope": "35Cl", "quadrupole_coupling_size_MHz": 8.96, "highest_NQR_line_MHz": 4.51}, "F1": {"Vzz_1e21_V_per_m2": 14.0, "asymmetry": 0.15}, "F2": {"Vzz_1e21_V_per_m2": 8.64, "asymmetry": 0.31}, "F3": {"Vzz_1e21_V_per_m2": 17.4, "asymmetry": 0.16}, "F4": {"Vzz_1e21_V_per_m2": 15.1, "asymmetry": 0.15}, "F5": {"Vzz_1e21_V_per_m2": 21.5, "asymmetry": 0.07}, "F6": {"Vzz_1e21_V_per_m2": 19.0, "asymmetry": 0.23}}}, "structure": {"cell": {"a": 4.863, "b": 7.089, "c": 7.684, "alpha": 63.48, "beta": 60.74, "gamma": 77.68}, "sites": [["Rb", "1a", 0, 0, 0], ["Rb", "1a", 0.3678, 0.5754, 0.7111], ["I", "1a", 0.217, 0.2779, 0.3635], ["Cl", "1a", 0.7666, 0.9048, 0.7212], ["F", "1a", 0.1073, 0.2325, 0.1639], ["F", "1a", -0.065, 0.3532, 0.6482], ["F", "1a", 0.1033, 0.572, 0.2372], ["F", "1a", 0.474, 1.016, 0.375], ["F", "1a", 0.5768, 0.3803, 0.0856], ["F", "1a", 0.5071, 0.3539, 0.4272]], "relaxed_in": "r²SCAN", "starting_structure": "a calculated one from the Alexandria database"}, "ground_state": {"method": "r²SCAN", "program": "dft", "energy_above_hull_meV_per_atom": 19, "magnetic_order": "none"}, "notes_on_the_results": {"notes": ["By Löwdin's projections, Cl's p orbital along the axis of Vzz holds 1.86 electrons, and the two across it 1.94 each on average. These counts move charge from anions to cations, so they compare only between sites with like neighbours, and to about 0.03 electron. In our tests an imbalance of under 0.2 electron followed the gradient poorly.", "The remaining notes are on the crystal's structure and ground state.", "The crystal's relaxation moved far from the starting structure."]}, "run_times": {"this_property": ["r²SCAN single point with electric field gradients (10 atoms, 200 k-points): 12 s on 16 vCPUs (Intel Xeon).", "r²SCAN single point (10 atoms, 200 k-points): 17 s on 16 vCPUs (Intel Xeon).", "Together these used 7.7 vCPU-minutes."]}}